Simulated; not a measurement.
{"formula": "Fe3Ni4Al", "space_group": "I4/mmm", "property": "magnetic ground state among collinear orders", "method": {"name": "r²SCAN", "program": "dft", "known_error": "On metals of V to Ni other than oxides and halides in our tests, it told rightly whether a magnet has a net moment or is an antiferromagnet in 82 of 96, made strong magnets' net moments 14% too large on average, and gave moments to 13 of 22 that have no magnetic order. Its competing phases and elements may have used any of our builds. Put on one zero, their energies agreed within 0.13 meV per atom in nine of ten, but about one magnetic run in fifty ended in another state."}, "notes": ["The moments are spins alone, and a site's is that within a sphere whose radius is about 0.4 of its atom's shortest bond.", "A label such as Fe1 counts that element's sites, in the structure's order.", "Moments that are too large can reverse the polarisation's sign, as they do in iron.", "r²SCAN puts the magnetic metals Cr, Fe and Co too low in energy beside many of their compounds, so one that has been made can seem unstable, most of all where that element is among its competing phases.", "In our tests r²SCAN made most magnetic metals' net moments too large, a few by over half. A weak moment can be several times too large, and even a large one may not be real."], "caution": "Some of these results are doubtful; see the notes after them.", "structure": {"cell": {"a": 3.636, "c": 13.785}, "sites": [["Fe", "2a", 0, 0, 0], ["Fe", "4e", 0, 0, 0.2519], ["Ni", "8g", 0, 0.5, 0.1233], ["Al", "2b", 0, 0, 0.5]], "relaxed_in": "r²SCAN", "starting_structure": "a calculated one from the Alexandria database"}, "values": {"magnetic_order": "ferromagnetic", "kind_of_order_is_decided_in_this_method": true, "net_moment_μB_per_formula_unit": 11.06, "magnetisation_T": 1.41, "site_moments_μB": {"Fe1": 2.93, "Fe2": 3.02, "Ni": 0.68, "Al": -0.07}, "spin_polarisation_at_fermi_level_percent": -36, "list_of_orders": [{"order": "parallel spins", "energy_meV_per_magnetic_atom": 0}, {"order": "spins opposed in none of the Fe2–Fe2 pairs at 2.57 Å, half of the Fe1–Fe2 pairs at 3.48 Å and none of the Fe1–Fe1 pairs at 3.63 Å", "energy_meV_per_magnetic_atom": 38}, {"order": "spins opposed in none of the Fe2–Fe2 pairs at 2.57 Å, all of the Fe1–Fe2 pairs at 3.48 Å and none of the Fe1–Fe1 pairs at 3.63 Å", "energy_meV_per_magnetic_atom": 82}, {"order": "spins opposed in all of the Fe2–Fe2 pairs at 2.57 Å, all of the Fe1–Fe2 pairs at 3.48 Å and none of the Fe1–Fe1 pairs at 3.63 Å", "energy_meV_per_magnetic_atom": 115}]}, "ground_state": {"method": "r²SCAN", "program": "dft", "energy_above_hull_meV_per_atom": 39}, "notes_on_the_results": {"notes": ["By their coarse meshes of k-points, the list's energies can be several meV off.", "The polarisation is averaged over about 0.1 eV, and is negative since it favours the minority spin.", "This is the lowest state found from 12 collinear starts. The list's distances and energies, per Fe or Ni atom, are from rougher runs with fewer k-points, on the structure relaxed from parallel spins. With the two compared states relaxed and with the full k-points, the best other state lies 37 meV per Fe or Ni atom higher. The list leaves out further states, from +108 up."]}}